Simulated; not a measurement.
{"formula": "Ta2FePd", "space_group": "P4/mmm", "property": "relaxed structure and formation energy", "method": {"name": "r²SCAN", "program": "dft", "known_error": "On magnetic metals in our tests, it missed measured formation enthalpies by 0.08 eV per atom and volumes by 2% on average. Its competing phases and elements may have used any of our builds. Put on one zero, their energies agreed within 0.13 meV per atom in nine of ten, but about one magnetic run in fifty ended in another state."}, "notes": ["A learned potential took the relaxation's first steps, and DFT finished it. No distortion of lower symmetry was looked for, except any that an order of spins or orbitals brings, so the crystal may be unstable against one.", "The values with spin–orbit coupling rest on a further run, with no atom moved and the spins started along c. All the others leave it out.", "The hull is built from a list of measured and predicted phases of these elements, in the same method. Most of those were relaxed by a learned potential and then loosely by DFT, which in a few left the potential's cell as it was.", "In our tests the cohesive energies of 22 transition metals missed by 0.4 eV per atom on average, and a compound carries its elements' errors in proportion.", "The states at the Fermi level are averaged over about 0.1 eV.", "The formation energy is relative to bcc Ta, ferromagnetic bcc Fe and fcc Pd (ferromagnetic in r²SCAN, unlike the real metal; the moments lower that metal by about 10 meV per Pd atom).", "Our list of phases has no other structure of this formula, so none was compared.", "r²SCAN puts the magnetic metals Cr, Fe and Co too low in energy beside many of their compounds, so one that has been made can seem unstable, most of all where that element is among its competing phases. In our tests, the formation energies of CoSb, Co₂P, Zr₂Co, HfCo₂, FeGe, FeSi and Cr₃Si lay about 0.1 to 0.2 eV per atom above measured ones, but those of Pt's alloys with Cr or Fe (CrPt₃, FePt, FePt₃ and Fe₃Pt) lay about as far below.", "r²SCAN can give a metal moments that are too large, or that the real one lacks, and can choose the wrong order."], "caution": "Some of these results are doubtful; see the notes after them.", "structure": {"cell": {"a": 2.885, "c": 7.339}, "sites": [["Ta", "2g", 0, 0, 0.2244], ["Fe", "1c", 0.5, 0.5, 0], ["Pd", "1d", 0.5, 0.5, 0.5]], "relaxed_in": "r²SCAN", "before_relaxation": {"source": "a calculated one from the Alexandria database", "space_group": "P4/mmm", "cell": {"a": 2.855, "c": 7.527}, "sites": [["Ta", "2g", 0, 0, 0.2233], ["Fe", "1c", 0.5, 0.5, 0], ["Pd", "1d", 0.5, 0.5, 0.5]]}}, "values": {"formation_energy_eV_per_atom": -0.112, "energy_above_hull_meV_per_atom": 120, "cohesive_energy_eV_per_atom": 6.28, "band_gap_eV": 0.0, "states_at_fermi_level_per_eV_per_atom": 0.58, "unenhanced_sommerfeld_coefficient_mJ_per_K2_per_mol_of_atoms": 1.37, "density_g_per_cm3": 14.25, "volume_Å3_per_atom": 15.27, "magnetic_order": "ferromagnetic", "kind_of_order_is_decided_in_this_method": false, "net_moment_μB_per_formula_unit": 1.27, "formation_energy_with_spin_orbit_eV_per_atom": -0.116, "band_gap_with_spin_orbit_eV": 0.0, "states_at_fermi_level_with_spin_orbit_per_eV_per_atom": 0.57, "dimensions_of_bonding": 3, "is_polar": false, "nearest_neighbours_Å": {"Ta–Fe": 2.62, "Ta–Pd": 2.87}, "neighbours": {"Ta": "4 Fe at 2.62 Å, 4 Pd at 2.87 Å and 5 Ta (4 at 2.88 and 1 at 3.29 Å)", "Fe": "8 Ta at 2.62 Å and 4 Fe at 2.88 Å [cuboctahedron]", "Pd": "8 Ta at 2.87 Å and 4 Pd at 2.88 Å [cuboctahedron]"}, "shortest_distances_of_other_pairs_Å": {"Fe–Pd": 3.67}, "lowest_mixture_of_other_formulas": [{"formula": "TaPd", "space_group": "P4/nmm", "share_of_atoms": 0.5, "formation_energy_eV_per_atom": -0.374, "structure_is_from": "the Materials Project"}, {"formula": "Ta7Fe6", "space_group": "R-3m", "share_of_atoms": 0.25, "formation_energy_eV_per_atom": -0.089, "structure_is_from": "the Materials Project"}, {"formula": "Ta6Fe7", "space_group": "R-3m", "share_of_atoms": 0.25, "formation_energy_eV_per_atom": -0.094, "structure_is_from": "the Materials Project"}], "energy_above_that_mixture_meV_per_atom": 120}, "notes_on_the_results": {"notes": ["The magnetic order is undecided, since the lowest states are too close to rank with confidence."]}, "run_times": {"relaxation_and_ground_state": ["The learned potential PET-OMat, first guess at the structure, which DFT may not use (4 atoms): 7 s on 4 vCPUs (AMD EPYC).", "r²SCAN single point, 20 runs: from 5 s (4 atoms, 726 k-points, light settings) to 37 s (16 atoms, 196 k-points, spin-polarised, light settings) on 4 vCPUs (AMD EPYC), summing to 4.4 min.", "r²SCAN single point, 4 runs (spin-polarised): from 17 s to 44 s (both of those: 8 atoms, 1,728 k-points) on 16 vCPUs (AMD EPYC), summing to 99 s.", "r²SCAN relaxation (4 atoms, 600 k-points, spin-polarised, 6 steps): 17 s on 4 vCPUs (AMD EPYC).", "r²SCAN relaxation, 8 runs (spin-polarised): from 9 s (8 atoms, 400 k-points, 6 steps) to 43 s (8 atoms, 1,728 k-points, 4 steps) on 16 vCPUs (AMD EPYC), summing to 2.6 min.", "r²SCAN single point with band energies (4 atoms, 3,456 k-points, bands at 329 k-points, spin-polarised): 15 s on 16 vCPUs (AMD EPYC).", "r²SCAN single point with density of states (4 atoms, 2,250 k-points, spin-polarised): 31 s on 4 vCPUs (AMD EPYC).", "r²SCAN+SOC single point with density of states (4 atoms, 2,250 k-points): 23 s on 16 vCPUs (AMD EPYC).", "Together these used 99 vCPU-minutes."]}}